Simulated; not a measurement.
{"formula": "RbNdO2", "space_group": "R-3m", "property": "lattice thermal conductivity", "of": {"temperature_K": 600}, "method": {"name": "the phonons' Boltzmann equation with three-phonon, four-phonon and isotope scattering, and wave-like tunnelling between branches, on forces from r²SCAN", "program": "Our DFT code, phono3py 4.13 and FourPhonon 1.3, with our own scripts for the force constants", "known_error": "In our test of r²SCAN near 300 K on 7 crystals with such strongly damped phonons, it was typically a factor of 1.4 from the measured value, and mostly too low."}, "notes": ["The conductivity is a mean over directions, for the perfect lattice as it is at 0 K, whether or not that survives to this temperature.", "The force constants were fitted to the forces in 108 randomly displaced supercells, with Born charges found by perturbation theory in our DFT code with r²SCAN.", "The strongest bonds set the cubic forces' share, which says little of a loosely held atom.", "The carriers' medians are weighted by the heat that each mode carries, and that of the free path needn't be the product of the other two. These medians follow whichever modes still carry the heat, so more scattering can raise them.", "The carriers' speed along a direction is only its part that way, and the figures that name no direction are of the mean.", "Branches are counted from the lowest at each wavevector.", "The phonons' mesh has 3,969 wavevectors, and a listed mode's share of the heat is that of all its equivalent wavevectors together. The modes nearest Γ also stand for the longer waves that the mesh misses, so their shares, and those of the lowest frequencies, depend on the mesh. The four-phonon rates are sampled at random, so the lifetime and share of a mode that is scattered mostly that way can be far off.", "Tunnelling between branches is in the conductivity, and is left out of the shares of the heat and of the medians.", "The grains' walls are taken to scatter every phonon. The values by axis within one grain have the bulk crystal's tunnelling.", "The 4f levels of Nd, which scatter phonons and hold heat in a real crystal, are left out.", "Wavevectors q are in the reciprocal axes of the conventional cell.", "Our tests of these vibrations against measurement had no crystal with a partly filled 4f shell in the core.", "The remaining notes are on the crystal's structure and ground state.", "Nd is calculated as trivalent, with its 4f electrons held in the core, so their moment and levels are left out. Its PAW file is pslibrary's, regenerated with an added f projector that was set by agreement with VASP.", "The gap in r²SCAN is usually too narrow, but the 4f levels that are left out, above all Pr's and Tb's, can really lie inside a wide gap, and make the real one narrower still."], "caution": "Some of these results are doubtful; see the notes after them.", "structure": {"cell": {"a": 3.647, "c": 19.679}, "sites": [["Rb", "3a", 0, 0, 0], ["Nd", "3b", 0, 0, 0.5], ["O", "6c", 0, 0, 0.2275]], "relaxed_in": "r²SCAN", "starting_structure": "a measured one from the Crystallography Open Database"}, "values": {"conductivity_W_per_m_K": 2.6, "conductivity_by_axis_W_per_m_K": {"a": 3.2, "b": 3.2, "c": 1.4}, "isotopically_pure_conductivity_W_per_m_K": 2.6, "conductivity_in_100_nm_grains_W_per_m_K": 2.3, "conductivity_by_axis_within_one_100_nm_grain_W_per_m_K": {"a": 2.8, "b": 2.8, "c": 1.2}, "frequency_below_which_heat_is_carried_in_100_nm_grains_cm-1": {"50%": 88, "90%": 186}, "percent_of_heat_by_the_lowest_three_branches_in_100_nm_grains": 48, "lattice_thermal_diffusivity_mm2_per_s": 1.2, "isochoric_heat_capacity_MJ_per_m3_K": 2.13, "heat_carriers": {"median_free_path_nm": 5.4, "median_speed_km_per_s": 2.5, "median_lifetime_ps": 2.9, "percent_of_heat_capacity_that_carries_half_the_heat": 3.8}, "heat_carriers_along_the_best_direction": {"median_speed_km_per_s": 2.0, "median_lifetime_ps": 2.6, "percent_of_heat_capacity_that_carries_half_the_heat": 2.7}, "heat_carriers_along_the_worst_direction": {"median_speed_km_per_s": 1.7, "median_lifetime_ps": 4.7, "percent_of_heat_capacity_that_carries_half_the_heat": 0.6}, "frequency_below_which_heat_is_carried_cm-1": {"50%": 82, "90%": 174}, "percent_of_heat_by_frequency_cm-1": {"0 to 50": 29, "50 to 100": 35, "100 to 150": 21, "150 to 200": 7, "200 to 250": 0, "250 to 300": 3, "over 300": 4}, "percent_of_heat_by_branch": {"1": 13, "2": 23, "3": 18, "4": 11, "5": 19, "6": 8, "7 to 12": 8}, "modes_that_carry_the_most_heat": [{"branch": 3, "at": "q = (1/21, 0, 0)", "equivalent_wavevectors": 6, "frequency_cm-1": 27, "speed_km_per_s": 5.2, "lifetime_ps": 22, "percent_of_heat": 3.7}, {"branch": 2, "at": "q = (1/21, 0, 0)", "equivalent_wavevectors": 6, "frequency_cm-1": 16, "speed_km_per_s": 3.1, "lifetime_ps": 41, "percent_of_heat": 2.4}, {"branch": 1, "at": "q = (1/21, 0, 1/3)", "equivalent_wavevectors": 6, "frequency_cm-1": 20, "speed_km_per_s": 2.7, "lifetime_ps": 40, "percent_of_heat": 1.7}, {"branch": 2, "at": "q = (1/21, 0, 1/3)", "equivalent_wavevectors": 6, "frequency_cm-1": 23, "speed_km_per_s": 3.0, "lifetime_ps": 23, "percent_of_heat": 1.2}, {"branch": 2, "at": "q = (0, 1/21, 1/3)", "equivalent_wavevectors": 6, "frequency_cm-1": 23, "speed_km_per_s": 3.0, "lifetime_ps": 22, "percent_of_heat": 1.1}, {"branch": 3, "at": "q = (0, 1/21, 1/3)", "equivalent_wavevectors": 6, "frequency_cm-1": 33, "speed_km_per_s": 4.3, "lifetime_ps": 9.7, "percent_of_heat": 1.1}, {"branch": 1, "at": "q = (1/21, 0, 0)", "equivalent_wavevectors": 6, "frequency_cm-1": 11, "speed_km_per_s": 2.2, "lifetime_ps": 34, "percent_of_heat": 1.0}, {"branch": 3, "at": "q = (1/21, 1/21, 1/3)", "equivalent_wavevectors": 12, "frequency_cm-1": 48, "speed_km_per_s": 4.2, "lifetime_ps": 5.1, "percent_of_heat": 0.8}], "heat_capacity_weighted_anharmonic_linewidth_percent_of_frequency": 5.9, "cubic_forces_at_classical_thermal_displacements_percent_of_harmonic": 28, "four_phonon_percent_of_heat_carrying_phonons_scattering": 22, "tunnelling_percent_of_conductivity": 10}, "ground_state": {"method": "r²SCAN", "program": "our DFT code", "energy_above_hull_meV_per_atom": 0, "magnetic_order_without_4f_moments": "none"}, "notes_on_the_results": {"notes": ["The conductivity would be 34% higher without four-phonon scattering, and 3% lower in the relaxation-time approximation.", "Our own correction for the longest sound waves, which phono3py's mesh samples poorly, gives 5% of the conductivity.", "Tunnelling isn't calculated again for the mean values without four-phonon scattering, with one isotope of each element and in grains, but is held at 0.25 W/(m K).", "By the fitted force constants, the lowest optical mode at Γ is 66 cm⁻¹, moving the atoms mostly perpendicular to c, with 67% of its kinetic energy on Rb and 31% on Nd; and the lowest mode of the waves that double the cell, at q = (0, 0, 3/2), is 42 cm⁻¹, moving the atoms mostly perpendicular to c, with 87% of its kinetic energy on Nd and 13% on O.", "At 600 K its phonons are strongly damped. Heat then also shifts their frequencies, which is left out, and can change the value by a third or more.", "A separate calculation of its harmonic spectrum, by frozen waves, found no imaginary mode at its own wavevectors."]}, "run_times": {"this_property": ["Drawing of randomly displaced supercells: 1 s on 4 vCPUs (AMD EPYC).", "Our DFT code, r²SCAN single point, 110 runs: from 7 s (16 atoms, 2×2×2 k-mesh) to 29 s (32 atoms, 2×2×2 k-mesh) on 4 vCPUs (AMD EPYC), summing to 27 min.", "Our DFT code, r²SCAN single point, 2 runs (32 atoms, 18 k-points): 15 s each on 16 vCPUs (AMD EPYC).", "Our DFT code, r²SCAN DFPT permittivity and Born charges with their ground state (4 atoms, 196 k-points, 256-point k-mesh for the field's response in a reduced basis, 672-point k-mesh for the sum of the electric susceptibility): 1.9 min on 4 vCPUs (AMD EPYC).", "phono3py and FourPhonon, phonon Boltzmann transport with three-phonon scattering and randomly sampled four-phonon processes, after a fit of force constants to given forces (4 atoms, 3,969 three-phonon q-points): 2.8 min on 16 vCPUs (AMD EPYC).", "Together these used 2.8 vCPU-hours."]}}